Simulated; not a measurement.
{"formula": "TiAu2", "space_group": "I4/mmm", "property": "magnetic order and moments", "units": {"net spin moment": "μB per formula unit", "spin moment of Ti": "μB"}, "notes": ["An atom's calculated moment is the spin within a sphere whose radius is about 0.4 of its shortest bond. That isn't what is measured: in an ionic crystal it leaves out part of the ion's spin, a tenth in one test. So no difference from a measured moment is worked out.", "A ground state's magnetic order is among collinear orders.", "A ground state's net spin moment is of the spins alone.", "A ground state's spin moment of Ti is of the spin within an atomic sphere.", "A hybrid's magnetic order is among a few collinear orders from r²SCAN's search.", "The starting structure is a calculated one from the Materials Project, with 3 atoms in the primitive cell.", "Each ground state has the lowest of a few collinear magnetic orders, which needn't be the real crystal's.", "A method without structure_from relaxed the crystal itself. Its time sums all of its runs on this crystal, with any search of magnetic orders. A method with structure_from starts from that ground state, whose runs its time leaves out, and so does one with relaxed_again_from, which then relaxes the crystal by its own method. Runs on elements and free atoms, which many crystals share, are mostly left out too. Machines differ, so like runs' times can differ severalfold. K-points are counted before symmetry."], "calculated": {"the local density approximation": [{"method": "LDA", "program": "our DFT code", "qualified_as": {"magnetic order": "undecided", "net spin moment": "in its own antiferromagnetic order"}, "values": {"magnetic order": "antiferromagnetic", "net spin moment": 0.0, "spin moment of Ti": 0.2}, "vCPU_hours": 0.16, "longest_run": "Our DFT code, LDA single point with band energies (6 atoms, 2,250 k-points, bands at 234 k-points, spin-polarised): 17 s on 16 vCPUs (Intel Xeon)"}], "GGAs": [{"method": "AM05", "program": "VASP 6.6.1", "values": {"magnetic order": "none", "net spin moment": 0.0, "spin moment of Ti": 0.0}}, {"method": "BLYP", "program": "our DFT code", "qualified_as": {"net spin moment": "in its own antiferromagnetic order"}, "values": {"magnetic order": "antiferromagnetic", "net spin moment": 0.0, "spin moment of Ti": 0.55}, "vCPU_hours": 0.22, "longest_run": "Our DFT code, BLYP single point with band energies (6 atoms, 2,000 k-points, bands at 205 k-points, spin-polarised): 23 s on 16 vCPUs (Intel Xeon)"}, {"method": "PBE", "program": "VASP 6.6.1", "qualified_as": {"net spin moment": "in its own antiferromagnetic order"}, "values": {"magnetic order": "antiferromagnetic", "net spin moment": 0.0, "spin moment of Ti": 0.47}}, {"method": "PBE", "program": "our DFT code", "qualified_as": {"net spin moment": "in its own antiferromagnetic order"}, "values": {"magnetic order": "antiferromagnetic", "net spin moment": 0.0, "spin moment of Ti": 0.46}, "vCPU_hours": 0.15, "longest_run": "Our DFT code, PBE relaxation (3 atoms, 4,000 k-points, spin-polarised, 4 steps): 11 s on 16 vCPUs (Intel Xeon)"}, {"method": "PBEsol", "program": "our DFT code", "qualified_as": {"net spin moment": "in its own antiferromagnetic order"}, "values": {"magnetic order": "antiferromagnetic", "net spin moment": 0.0, "spin moment of Ti": 0.35}, "vCPU_hours": 0.29, "longest_run": "Our DFT code, PBEsol relaxation (6 atoms, 2,250 k-points, spin-polarised, 4 steps): 17 s on 16 vCPUs (AMD EPYC)"}, {"method": "PBEsol", "program": "VASP 6.6.1", "qualified_as": {"net spin moment": "in its own antiferromagnetic order"}, "values": {"magnetic order": "antiferromagnetic", "net spin moment": 0.0, "spin moment of Ti": 0.36}}, {"method": "revPBE", "program": "our DFT code", "qualified_as": {"net spin moment": "in its own antiferromagnetic order"}, "values": {"magnetic order": "antiferromagnetic", "net spin moment": 0.0, "spin moment of Ti": 0.52}, "vCPU_hours": 0.14, "longest_run": "Our DFT code, revPBE relaxation (3 atoms, 4,000 k-points, spin-polarised, 3 steps): 11 s on 16 vCPUs (Intel Xeon)"}, {"method": "RPBE", "program": "our DFT code", "qualified_as": {"net spin moment": "in its own antiferromagnetic order"}, "values": {"magnetic order": "antiferromagnetic", "net spin moment": 0.0, "spin moment of Ti": 0.54}, "vCPU_hours": 0.15, "longest_run": "Our DFT code, RPBE relaxation (3 atoms, 4,000 k-points, spin-polarised, 4 steps): 13 s on 16 vCPUs (AMD EPYC)"}], "GGAs with dispersion forces": [{"method": "BEEF-vdW", "program": "VASP 6.6.1", "qualified_as": {"net spin moment": "in its own antiferromagnetic order"}, "values": {"magnetic order": "antiferromagnetic", "net spin moment": 0.0, "spin moment of Ti": 0.61}}, {"method": "optB86b-vdW", "program": "VASP 6.6.1", "qualified_as": {"net spin moment": "in its own antiferromagnetic order"}, "values": {"magnetic order": "antiferromagnetic", "net spin moment": 0.0, "spin moment of Ti": 0.42}}, {"method": "optB88-vdW", "program": "VASP 6.6.1", "qualified_as": {"net spin moment": "in its own antiferromagnetic order"}, "values": {"magnetic order": "antiferromagnetic", "net spin moment": 0.0, "spin moment of Ti": 0.48}}, {"method": "PBE+D3", "program": "our DFT code", "qualified_as": {"net spin moment": "in its own antiferromagnetic order"}, "values": {"magnetic order": "antiferromagnetic", "net spin moment": 0.0, "spin moment of Ti": 0.41}, "vCPU_hours": 0.3}, {"method": "rev-vdW-DF2", "program": "VASP 6.6.1", "qualified_as": {"net spin moment": "in its own antiferromagnetic order"}, "values": {"magnetic order": "antiferromagnetic", "net spin moment": 0.0, "spin moment of Ti": 0.41}}, {"method": "revPBE+D3", "program": "our DFT code", "qualified_as": {"net spin moment": "in its own antiferromagnetic order"}, "values": {"magnetic order": "antiferromagnetic", "net spin moment": 0.0, "spin moment of Ti": 0.42}, "vCPU_hours": 0.24, "longest_run": "Our DFT code, revPBE+D3 single point with band energies (6 atoms, 2,250 k-points, bands at 234 k-points, spin-polarised): 24 s on 16 vCPUs (AMD EPYC)"}, {"method": "rVV10", "program": "VASP 6.6.1", "qualified_as": {"net spin moment": "in its own antiferromagnetic order"}, "values": {"magnetic order": "antiferromagnetic", "net spin moment": 0.0, "spin moment of Ti": 0.49}}, {"method": "vdW-DF-cx", "program": "VASP 6.6.1", "qualified_as": {"net spin moment": "in its own antiferromagnetic order"}, "values": {"magnetic order": "antiferromagnetic", "net spin moment": 0.0, "spin moment of Ti": 0.39}}, {"method": "vdW-DF2", "program": "VASP 6.6.1", "qualified_as": {"net spin moment": "in its own antiferromagnetic order"}, "values": {"magnetic order": "antiferromagnetic", "net spin moment": 0.0, "spin moment of Ti": 0.66}}, {"method": "vdW-DF3-opt2", "program": "VASP 6.6.1", "qualified_as": {"net spin moment": "in its own antiferromagnetic order"}, "values": {"magnetic order": "antiferromagnetic", "net spin moment": 0.0, "spin moment of Ti": 0.4}}], "meta-GGAs": [{"method": "LAK", "program": "VASP 6.6.1", "qualified_as": {"net spin moment": "in its own antiferromagnetic order"}, "values": {"magnetic order": "antiferromagnetic", "net spin moment": 0.0, "spin moment of Ti": 0.78}}, {"method": "MS2", "program": "VASP 6.6.1", "qualified_as": {"net spin moment": "in its own antiferromagnetic order"}, "notes": ["In our tests on magnetic metals, MS2's runs in VASP on one structure settled in states up to 0.17 eV per atom apart."], "values": {"magnetic order": "antiferromagnetic", "net spin moment": 0.0, "spin moment of Ti": 0.52}}, {"method": "OFR2", "program": "VASP 6.6.1", "qualified_as": {"net spin moment": "in its own antiferromagnetic order"}, "values": {"magnetic order": "antiferromagnetic", "net spin moment": 0.0, "spin moment of Ti": 0.52}}, {"method": "r²SCAN", "program": "our DFT code", "qualified_as": {"net spin moment": "in its own antiferromagnetic order"}, "values": {"magnetic order": "antiferromagnetic", "net spin moment": 0.0, "spin moment of Ti": 0.65}, "vCPU_hours": 0.3, "longest_run": "Our DFT code, r²SCAN relaxation (3 atoms, 4,000 k-points, spin-polarised, 6 steps): 19 s on 16 vCPUs (Intel Xeon)"}, {"method": "r²SCAN", "program": "VASP 6.6.1", "qualified_as": {"net spin moment": "in its own antiferromagnetic order"}, "values": {"magnetic order": "antiferromagnetic", "net spin moment": 0.0, "spin moment of Ti": 0.66}}, {"method": "r²SCAN", "program": "ABINIT 10.8.3", "qualified_as": {"net spin moment": "in its own antiferromagnetic order"}, "values": {"magnetic order": "antiferromagnetic", "net spin moment": 0.0, "spin moment of Ti": 0.66}}, {"method": "r²SCAN+D3", "program": "our DFT code", "qualified_as": {"net spin moment": "in its own antiferromagnetic order"}, "values": {"magnetic order": "antiferromagnetic", "net spin moment": 0.0, "spin moment of Ti": 0.62}, "vCPU_hours": 0.35, "longest_run": "Our DFT code, r²SCAN+D3 single point (6 atoms, 300 k-points, spin-polarised, light settings): 21 s on 4 vCPUs (AMD EPYC)"}, {"method": "r²SCAN+D4", "program": "our DFT code", "qualified_as": {"net spin moment": "in its own antiferromagnetic order"}, "values": {"magnetic order": "antiferromagnetic", "net spin moment": 0.0, "spin moment of Ti": 0.63}, "vCPU_hours": 0.38, "longest_run": "Our DFT code, r²SCAN+D4 single point (6 atoms, 300 k-points, spin-polarised, light settings): 25 s on 4 vCPUs (AMD EPYC)"}, {"method": "r²SCAN+rVV10", "program": "our DFT code", "qualified_as": {"net spin moment": "in its own antiferromagnetic order"}, "values": {"magnetic order": "antiferromagnetic", "net spin moment": 0.0, "spin moment of Ti": 0.61}, "vCPU_hours": 0.42, "longest_run": "Our DFT code, r²SCAN+rVV10 single point (6 atoms, 300 k-points, spin-polarised, light settings): 26 s on 4 vCPUs (AMD EPYC)"}, {"method": "SCAN", "program": "VASP 6.6.1", "qualified_as": {"net spin moment": "in its own antiferromagnetic order"}, "values": {"magnetic order": "antiferromagnetic", "net spin moment": 0.0, "spin moment of Ti": 0.5}}], "hybrid functionals": [{"method": "B3LYP", "program": "our DFT code", "qualified_as": {"magnetic order": "its energy against the other sort of order wasn't established", "net spin moment": "in its own antiferromagnetic order"}, "values": {"magnetic order": "antiferromagnetic", "net spin moment": 0.0, "spin moment of Ti": 0.92}, "vCPU_hours": 12, "longest_run": "Our DFT code, B3LYP relaxation (3 atoms, 576 k-points, spin-polarised, 7 steps): 16 min on 16 vCPUs (Intel Xeon)"}, {"method": "HSE06", "program": "our DFT code", "qualified_as": {"magnetic order": "undecided", "net spin moment": "in its own antiferromagnetic order"}, "notes": ["In a magnetic alloy or element, HSE06 has several states of the d orbitals, and one of lower symmetry may lie below this one. In our tests in HSE06 one did in four of eight such metals, by 0.04 to 0.21 eV per atom. Opposed spins can themselves lower the symmetry and reach such a state, so the difference between the two orders may be off by as much."], "values": {"magnetic order": "antiferromagnetic", "net spin moment": 0.0, "spin moment of Ti": 0.8}, "vCPU_hours": 9.2, "longest_run": "Our DFT code, HSE06 relaxation (6 atoms, 288 k-points, spin-polarised, 4 steps): 12 min on 16 vCPUs (AMD EPYC)"}, {"method": "HSE06", "program": "VASP 6.6.1", "qualified_as": {"magnetic order": "undecided"}, "notes": ["In a magnetic alloy or element, HSE06 has several states of the d orbitals, and one of lower symmetry may lie below this one. In our tests in HSE06 one did in four of eight such metals, by 0.04 to 0.21 eV per atom. Opposed spins can themselves lower the symmetry and reach such a state, so the difference between the two orders may be off by as much."], "values": {"magnetic order": "ferrimagnetic", "net spin moment": 0.12, "spin moment of Ti": 1.04}, "notes_on_the_results": {"notes": ["Its ground state is ferrimagnetic by opposed spins, unequal in size or number, on sites that are all alike in the starting structure."]}}, {"method": "HSE06+D3", "program": "our DFT code", "qualified_as": {"magnetic order": "its energy against the other sort of order wasn't established", "net spin moment": "in its own antiferromagnetic order"}, "values": {"magnetic order": "antiferromagnetic", "net spin moment": 0.0, "spin moment of Ti": 0.72}, "vCPU_hours": 6.9, "longest_run": "Our DFT code, HSE06+D3 relaxation (3 atoms, 576 k-points, spin-polarised, 5 steps): 11 min on 16 vCPUs (AMD EPYC)"}, {"method": "HSEsol", "program": "our DFT code", "qualified_as": {"magnetic order": "undecided", "net spin moment": "in its own antiferromagnetic order"}, "notes": ["In a magnetic alloy or element, HSEsol has several states of the d orbitals, and one of lower symmetry may lie below this one. In our tests in HSE06 one did in four of eight such metals, by 0.04 to 0.21 eV per atom. Opposed spins can themselves lower the symmetry and reach such a state, so the difference between the two orders may be off by as much."], "values": {"magnetic order": "antiferromagnetic", "net spin moment": 0.0, "spin moment of Ti": 0.71}, "vCPU_hours": 4.7, "longest_run": "Our DFT code, HSEsol relaxation (6 atoms, 288 k-points, spin-polarised, 5 steps): 6.9 min on 16 vCPUs (AMD EPYC)"}, {"method": "PBE0", "program": "our DFT code", "qualified_as": {"magnetic order": "its energy against the other sort of order wasn't established", "net spin moment": "in its own antiferromagnetic order"}, "values": {"magnetic order": "antiferromagnetic", "net spin moment": 0.0, "spin moment of Ti": 0.81}, "vCPU_hours": 7.6, "longest_run": "Our DFT code, PBE0 relaxation (6 atoms, 288 k-points, spin-polarised, 4 steps): 11 min on 16 vCPUs (Intel Xeon)"}, {"method": "r²SCAN0", "program": "our DFT code", "qualified_as": {"magnetic order": "its energy against the other sort of order wasn't established", "net spin moment": "in its own antiferromagnetic order"}, "values": {"magnetic order": "antiferromagnetic", "net spin moment": 0.0, "spin moment of Ti": 0.99}, "vCPU_hours": 13, "longest_run": "Our DFT code, r²SCAN0 relaxation (6 atoms, 288 k-points, spin-polarised, 5 steps): 27 min on 16 vCPUs (Intel Xeon)"}, {"method": "r²SCANh", "program": "our DFT code", "qualified_as": {"magnetic order": "undecided", "net spin moment": "in its own antiferromagnetic order"}, "notes": ["In a magnetic alloy or element, r²SCANh has several states of the d orbitals, and one of lower symmetry may lie below this one. In our tests in HSE06 one did in four of eight such metals, by 0.04 to 0.21 eV per atom. Opposed spins can themselves lower the symmetry and reach such a state, so the difference between the two orders may be off by as much."], "values": {"magnetic order": "antiferromagnetic", "net spin moment": 0.0, "spin moment of Ti": 0.76}, "vCPU_hours": 6.0, "longest_run": "Our DFT code, r²SCANh relaxation (6 atoms, 288 k-points, spin-polarised, 4 steps): 4.4 min on 16 vCPUs (AMD EPYC)"}]}, "without_a_value": [{"methods": ["revTPSS in VASP", "r²SCAN-L in VASP"], "why": "It gave no result. The electrons settled in another state when the bands were calculated."}]}